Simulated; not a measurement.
{"formula": "La3RhO7", "space_group": "Cmcm", "property": "relaxed structure and formation energy", "method": {"name": "r²SCAN", "program": "dft", "known_error": "On oxides and halides in our tests, it missed measured formation enthalpies by 0.07 eV per atom and volumes by 1% on average. Its competing phases and elements may have used one too. Put on one zero, their energies agreed within 0.13 meV per atom in nine of ten, but about one magnetic run in fifty ended in another state."}, "notes": ["A learned potential took the relaxation's first steps, and DFT finished it. No distortion of lower symmetry was looked for, except any that an order of spins or orbitals brings, so the crystal may be unstable against one.", "The hull is built from a list of measured and predicted phases of these elements, in the same method. Most of those were relaxed by a learned potential and then loosely by DFT, which in a few left the potential's cell as it was.", "In our tests the cohesive energies of 22 transition metals missed by 0.4 eV per atom on average, and a compound carries its elements' errors in proportion.", "A label such as La1 counts that element's sites, in the structure's order.", "The formation energy is relative to double hcp La, fcc Rh and O₂ molecules.", "Our list of phases has no other structure of this formula, so none was compared.", "The calculation leaves out spin–orbit coupling, which is strong on Rh, and can change or remove the moments, and with them the order and any gap.", "r²SCAN can choose the wrong magnetic order, or give one to a crystal that really has none."], "caution": "Some of these results are doubtful; see the notes after them.", "values": {"formation_energy_eV_per_atom": -2.816, "energy_above_hull_meV_per_atom": 23, "cohesive_energy_eV_per_atom": 6.19, "band_gap_eV": 0.05, "gap_is_direct": false, "least_direct_gap_eV": 0.21, "density_g_per_cm3": 6.64, "volume_Å3_per_atom": 14.36, "magnetic_order": "ferromagnetic", "kind_of_order_is_decided_in_this_method": false, "net_moment_μB_per_formula_unit": 2.0, "dimensions_of_bonding": 3, "is_polar": false, "nearest_neighbours_Å": {"Rh–O": 1.96, "La–O": 2.32}, "neighbours": {"La1": "8 O (4 at 2.41 and 4 at 2.77 Å) [LaO₈ cube; 2 more O at 3.57 Å]", "La2": "7 O at 2.32 to 2.59 Å [distorted LaO₇ pentagonal bipyramid; 2 more O at 3.24 Å]", "Rh": "6 O (4 at 1.96 and 2 at 2.01 Å) [RhO₆ octahedron, angles 86 to 94°]", "O1": "2 Rh at 2.01 Å (141° apart) and 2 La at 2.53 Å", "O2": "4 La (1 at 2.32, 1 at 2.35 and 2 at 2.41 Å)", "O3": "1 Rh at 1.96 Å and 3 La (1 at 2.47, 1 at 2.59 and 1 at 2.77 Å)"}, "shortest_distances_of_other_pairs_Å": {"La–Rh": 3.37, "La–La": 3.76, "Rh–Rh": 3.8}, "lowest_mixture_of_other_formulas": [{"formula": "La5Rh2O12", "space_group": "C2/m", "share_of_atoms": 0.864, "formation_energy_eV_per_atom": -2.791, "structure_is_from": "Alexandria"}, {"formula": "La2O2(O2)", "space_group": "C2/m", "share_of_atoms": 0.136, "formation_energy_eV_per_atom": -3.141, "structure_is_by_analogy": true}], "energy_above_that_mixture_meV_per_atom": 23}, "structure": {"cell": {"a": 11.258, "b": 7.385, "c": 7.602}, "sites": [["La", "4a", 0, 0, 0], ["La", "8g", 0.2175, 0.3219, 0.25], ["Rh", "4b", 0, 0.5, 0], ["O", "4c", 0, 0.4095, 0.25], ["O", "8g", 0.13, 0.0328, 0.25], ["O", "16h", 0.1247, 0.3202, 0.544]], "relaxed_in": "r²SCAN", "before_relaxation": {"source": "a guess, made by putting other elements into another crystal's structure, and relaxing or resizing it with learned potentials", "space_group": "Cmcm", "cell": {"a": 11.162, "b": 7.429, "c": 7.571}, "sites": [["La", "4a", 0, 0, 0], ["La", "8g", 0.2181, 0.3223, 0.25], ["Rh", "4b", 0, 0.5, 0], ["O", "4c", 0, 0.4177, 0.25], ["O", "8g", 0.1301, 0.035, 0.25], ["O", "16h", 0.1248, 0.3162, 0.5446]]}}, "notes_on_the_results": {"notes": ["Through its 8 O, La1 shares edges with 10 La and 2 Rh. Through its 7 O, La2 shares edges with 6 La and 2 Rh, and corners with 3 La and 2 Rh. Through its 6 O, Rh shares edges with 6 La, and corners with 4 La and 2 Rh (Rh–O–Rh 141°).", "The relaxed crystal is itself among the listed phases, one built by analogy with a form of La₃IrO₇.", "The magnetic order is undecided, since the lowest states are too close to rank with confidence.", "The band gap is indirect, from a point near k = (0.5, 0.5, 0.4) to Γ. Both edges of the gap belong to the minority spin. The least direct gap within one spin lies at a point near k = (0.5, 0.5, 0.36). Here k is in the reciprocal axes of the conventional cell.", "Without a U, the gap in r²SCAN of a compound with moments on an open d shell can be several times too narrow."]}, "run_times": {"relaxation_and_ground_state": ["The learned potential PET-MAD, first guess at the structure, which DFT may not use (22 atoms): 14 s on 4 vCPUs (AMD EPYC).", "r²SCAN single point, 2 runs (22 atoms): 20 s (36 k-points, spin-polarised) and 20 s (96 k-points, light settings) on 4 vCPUs (AMD EPYC).", "r²SCAN single point, 17 runs (spin-polarised): from 13 s (22 atoms, 96 k-points, light settings) to 3.5 min (44 atoms, 192 k-points) on 16 vCPUs (AMD EPYC), summing to 11 min.", "r²SCAN relaxation (22 atoms, 128 k-points, spin-polarised, 6 steps): 34 s on 16 vCPUs (Intel Xeon).", "r²SCAN single point with band energies, 2 runs (22 atoms, 384 k-points, spin-polarised): 48 s (bands at 49 k-points) and 77 s (bands at 141 k-points) on 16 vCPUs (AMD EPYC).", "Together these used 3.8 vCPU-hours."]}}